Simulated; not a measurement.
{"formula": "Zr3C2S", "space_group": "P6_3/mmc", "property": "relaxed structure and formation energy", "method": {"name": "r²SCAN", "program": "dft", "known_error": "On alloys and other crystals with few anions or none in our tests, it missed measured formation enthalpies by 0.05 eV per atom and volumes by 1.5% on average. Its competing phases and elements may have used one too. Put on one zero, their energies agreed within 0.13 meV per atom in nine of ten, but about one magnetic run in fifty ended in another state."}, "notes": ["A learned potential took the relaxation's first steps, and DFT finished it. No distortion of lower symmetry was looked for, except any that an order of spins or orbitals brings, so the crystal may be unstable against one.", "The hull is built from a list of measured and predicted phases of these elements, in the same method. Most of those were relaxed by a learned potential and then loosely by DFT, which in a few left the potential's cell as it was.", "In our tests the cohesive energies of 22 transition metals missed by 0.4 eV per atom on average, and a compound carries its elements' errors in proportion.", "The states at the Fermi level are averaged over about 0.1 eV.", "A label such as Zr1 counts that element's sites, in the structure's order.", "Our list of phases has no other structure of this formula, so none was compared."], "structure": {"cell": {"a": 3.41, "c": 17.556}, "sites": [["Zr", "2a", 0, 0, 0], ["Zr", "4f", "1/3", "2/3", 0.1444], ["C", "4f", "1/3", "2/3", 0.5795], ["S", "2b", 0, 0, 0.25]], "relaxed_in": "r²SCAN", "before_relaxation": {"source": "a calculated one from the Open Quantum Materials Database", "space_group": "P6_3/mmc", "cell": {"a": 3.416, "c": 17.608}, "sites": [["Zr", "2a", 0, 0, 0], ["Zr", "4f", "1/3", "2/3", 0.1446], ["C", "4f", "1/3", "2/3", 0.5791], ["S", "2b", 0, 0, 0.25]]}}, "values": {"formation_energy_eV_per_atom": -1.376, "energy_above_hull_meV_per_atom": 0, "cohesive_energy_eV_per_atom": 7.25, "band_gap_eV": 0.0, "states_at_fermi_level_per_eV_per_atom": 0.18, "unenhanced_sommerfeld_coefficient_mJ_per_K2_per_mol_of_atoms": 0.41, "density_g_per_cm3": 6.19, "volume_Å3_per_atom": 14.74, "magnetic_order": "none", "dimensions_of_bonding": 3, "is_polar": false, "nearest_neighbours_Å": {"Zr–C": 2.27, "Zr–S": 2.7}, "neighbours": {"Zr1": "6 C at 2.41 Å and 12 Zr (6 at 3.21 and 6 at 3.41 Å) [ZrC₆ octahedron]", "Zr2": "3 C at 2.27 Å, 3 S at 2.70 Å and 10 Zr (3 at 3.21, 6 at 3.41 and 1 at 3.71 Å) [ZrC₃S₃ octahedron, angles 78 to 97°]", "C": "6 Zr (3 at 2.27 and 3 at 2.41 Å)", "S": "6 Zr at 2.70 Å"}, "lowest_mixture_of_other_formulas": [{"formula": "Zr2CS", "space_group": "P6_3/mmc", "share_of_atoms": 0.667, "formation_energy_eV_per_atom": -1.552, "structure_is_from": "the Materials Project"}, {"formula": "ZrC", "space_group": "Fm-3m", "share_of_atoms": 0.333, "formation_energy_eV_per_atom": -1.003, "structure_is_from": "the Materials Project"}], "energy_above_that_mixture_meV_per_atom": -7}, "notes_on_the_results": {"notes": ["Through its 6 C, Zr1 shares edges with 12 Zr, and corners with 6 Zr (Zr–C–Zr 175°). Through its 3 C and 3 S, Zr2 shares a face with 1 Zr, edges with 9 Zr, and corners with 9 Zr (Zr–C/S–Zr 137 to 175°).", "The formation energy is relative to ω-Zr (lower in r²SCAN than its usual form), graphite and orthorhombic S₈.", "The relaxed crystal is itself among the listed phases, one from OQMD.", "No lower state came from starting with parallel spins.", "It has no gap, as the valence and conduction bands overlap, by at least 0.64 eV."]}, "run_times": {"relaxation_and_ground_state": ["The learned potential PET-MAD, first guess at the structure, which DFT may not use (12 atoms): 13 s on 4 vCPUs (AMD EPYC).", "r²SCAN single point, 5 runs (12 atoms): from 7 s (200 k-points, light settings) to 17 s (200 k-points, spin-polarised, light settings) on 4 vCPUs (Intel Xeon), summing to 55 s.", "r²SCAN relaxation (12 atoms, 363 k-points, 4 steps): 9 s on 4 vCPUs (Intel Xeon 6975P-C).", "r²SCAN single point with band energies, 2 runs (12 atoms, 432 k-points): 9 s (bands at 365 k-points) and 15 s (bands at 135 k-points) on 16 vCPUs (AMD EPYC).", "r²SCAN single point with band energies, 2 runs (12 atoms, 432 k-points): 7 s (bands at 32 k-points) and 12 s (bands at 26 k-points) on 4 vCPUs.", "Together these used 13 vCPU-minutes."]}}